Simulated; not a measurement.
{"series": "N2H4* + F* → NH2NH* + HF* on Ir(211)", "what_changes": "the layer that covers the face", "about": "These values are gathered from the members' own records, and the series may have further members that aren't given here. A pair of members is compared in the methods that have both. The methods disagree on it if two put it in opposite orders, each by more than any stated margin, and it's otherwise too close to tell if one is within that margin. Signs are counted likewise. A percentage is null where the mean size is within the margin. Agreement between methods doesn't show that they're right.", "quantities": [{"quantity": "the top above the reactants, in eV", "methods_and_checks": ["Plane-wave PAW DFT. rev-vdW-DF2 made the structures and vibrations, from starts that learned potentials proposed, and r²SCAN+rVV10, optB88-vdW and RPBE are single points on those structures. optB88-vdW is close kin to rev-vdW-DF2, so their agreement shows little. RPBE has no dispersion, so it binds large fragments too weakly, to the slab and to each other. A star marks what is adsorbed. Energies are electronic, with no zero-point energy unless they say so. PET-MAD ran with D3 dispersion. A covered cell keeps its whole layer, and no barrier to getting through that is counted. Against 15 barriers of small molecules on Ru, Rh, Ir and NiAl, derived from measurements (three are those of functionals that match molecular beams, one of them RPBE), the mean absolute error was 0.41 eV (46% of the mean size) in rev-vdW-DF2, 0.50 (55%) in r²SCAN+rVV10, 0.35 (39%) in optB88-vdW and 0.16 (18%) in RPBE. On average rev-vdW-DF2 put the 7 from the gas 0.56 eV (77%) too low, the 5 splittings on the surface 0.29 eV (31%) too low and the 3 recombinations 0.28 eV (22%) too high. In rev-vdW-DF2, 29 differences between them of over 0.2 eV (0.87 on average) were 58% off, and 86% had the right sign. So rev-vdW-DF2 missed our pass mark (0.2 eV and 25%, with differences under 50% off and 85% right in sign). RPBE met it. Trends between faces are barely tested. No measured case had a halogen, a precursor or a large ligand, or was on Mo or a silicide. That check is of clean faces. Among spectators only two values were checked, water's binding among O on Ru and CO's barrier to burning among O on Rh (with 0.44 of a layer, against the measured 0.5), and the mean absolute error was 0.18 eV (20% of the mean size) in rev-vdW-DF2, 0.33 (37%) in r²SCAN+rVV10, 0.18 (21%) in optB88-vdW and 0.27 (30%) in RPBE. These are too few for a pass."], "members": [{"member": "none", "rev-vdW-DF2": 0.27, "r²SCAN+rVV10": 0.4, "optB88-vdW": 0.26, "RPBE": 0.25}, {"member": "F*, 14 in the cell, or 12.8 a nm²", "note": "Its own record lists doubts. ", "rev-vdW-DF2": 1.22, "r²SCAN+rVV10": 0.75, "optB88-vdW": 1.19, "RPBE": 1.58}], "agreement": {"margin": 0.05, "all methods but RPBE": {"on_each_member's_sign": {"agree": 2, "disagree": 0}, "on_each_pair's_order": {"agree": 1, "disagree": 0}}, "all methods": {"on_each_member's_sign": {"agree": 2, "disagree": 0}, "on_each_pair's_order": {"agree": 1, "disagree": 0}}, "r²SCAN+rVV10 against rev-vdW-DF2": {"on_each_member's_sign": {"agree": 2, "disagree": 0}, "on_each_pair's_order": {"agree": 1, "disagree": 0}, "mean_difference": -0.17, "mean_absolute_difference_as_percent_of_the_mean_size": 40.3, "mean_absolute_difference_in_changes_between_members_as_percent_of_their_mean_size": 63.2}, "optB88-vdW against rev-vdW-DF2": {"on_each_member's_sign": {"agree": 2, "disagree": 0}, "on_each_pair's_order": {"agree": 1, "disagree": 0}, "mean_difference": -0.02, "mean_absolute_difference_as_percent_of_the_mean_size": 2.7, "mean_absolute_difference_in_changes_between_members_as_percent_of_their_mean_size": 2.1}, "RPBE against rev-vdW-DF2": {"on_each_member's_sign": {"agree": 2, "disagree": 0}, "on_each_pair's_order": {"agree": 1, "disagree": 0}, "mean_difference": 0.17, "mean_absolute_difference_as_percent_of_the_mean_size": 25.5, "mean_absolute_difference_in_changes_between_members_as_percent_of_their_mean_size": 40.0}}}]}